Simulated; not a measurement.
{"series": "Ir(CH3C(O)CC(CH3)O)(acac)2* → Ir(acac)2* + CH3C(O)CC(CH3)O* (acac is acetylacetonate, C5H7O2), on the clean faces of conductors", "what_changes": "the face", "about": "These values are gathered from the members' own records, and the series may have further members that aren't given here. A pair of members is compared in the methods that have both. The methods disagree on it if two put it in opposite orders, each by more than any stated margin, and it's otherwise too close to tell if one is within that margin. Signs are counted likewise. A percentage is null where the mean size is within the margin. Agreement between methods doesn't show that they're right.", "quantities": [{"quantity": "the reaction's energy, in eV", "methods_and_checks": ["Plane-wave PAW DFT. rev-vdW-DF2 made the structures and vibrations, from starts that learned potentials proposed, and r²SCAN+rVV10, optB88-vdW and RPBE are single points on those structures. optB88-vdW is close kin to rev-vdW-DF2, so their agreement shows little, and RPBE has no dispersion, so it binds large fragments too weakly. A star marks what is adsorbed. Each fragment is alone in its cell on a clean face, where a film that grows is crowded and rough. Energies are electronic, with no zero-point energy unless they say so. Against 9 binding energies of H, O and small molecules on Ru, Rh and Ir, derived from measurements, the mean absolute error was 0.33 eV (29% of the mean size) in rev-vdW-DF2, 0.49 (43%) in r²SCAN+rVV10, 0.33 (29%) in optB88-vdW and 0.29 (25%) in RPBE. In rev-vdW-DF2, all of them were too strong. RPBE's error is mostly that of NH₃ and two alkanes, which it binds too weakly or not at all. In rev-vdW-DF2, 7 differences between them of over 0.2 eV (0.61 on average) were 25% off, and 100% had the right sign. So rev-vdW-DF2 missed our pass mark (0.2 eV and 25%, with differences under 50% off and 85% right in sign). Trends between faces are barely tested. No measured case had a halogen, a precursor or a large ligand, or was on Mo or a compound. In all 26 whole reactions that were checked against tabulated enthalpies (of metal halides, carbonyls and RuO₄), all four methods put the way from the gaseous precursor to the film too far uphill, by a mean 1.6 to 1.9 eV a molecule (47% to 57% of the mean size). Their spread doesn't show this error, and how it's shared among the steps is unknown."], "members": [{"member": "Ir(111)", "rev-vdW-DF2": -0.49, "r²SCAN+rVV10": -0.49, "optB88-vdW": -0.45, "RPBE": -1.0}, {"member": "Ir(211)", "rev-vdW-DF2": -2.15, "r²SCAN+rVV10": -2.28, "optB88-vdW": -1.93, "RPBE": -2.61}], "agreement": {"margin": 0.05, "all methods but RPBE": {"on_each_member's_sign": {"agree": 2, "disagree": 0}, "on_each_pair's_order": {"agree": 1, "disagree": 0}}, "all methods": {"on_each_member's_sign": {"agree": 2, "disagree": 0}, "on_each_pair's_order": {"agree": 1, "disagree": 0}}, "r²SCAN+rVV10 against rev-vdW-DF2": {"on_each_member's_sign": {"agree": 2, "disagree": 0}, "on_each_pair's_order": {"agree": 1, "disagree": 0}, "mean_difference": -0.065, "mean_absolute_difference_as_percent_of_the_mean_size": 4.9, "mean_absolute_difference_in_changes_between_members_as_percent_of_their_mean_size": 7.8}, "optB88-vdW against rev-vdW-DF2": {"on_each_member's_sign": {"agree": 2, "disagree": 0}, "on_each_pair's_order": {"agree": 1, "disagree": 0}, "mean_difference": 0.13, "mean_absolute_difference_as_percent_of_the_mean_size": 9.8, "mean_absolute_difference_in_changes_between_members_as_percent_of_their_mean_size": 10.8}, "RPBE against rev-vdW-DF2": {"on_each_member's_sign": {"agree": 2, "disagree": 0}, "on_each_pair's_order": {"agree": 1, "disagree": 0}, "mean_difference": -0.485, "mean_absolute_difference_as_percent_of_the_mean_size": 36.7, "mean_absolute_difference_in_changes_between_members_as_percent_of_their_mean_size": 3.0}}}, {"quantity": "the barrier, as the rise from the reactants to the highest of them, the top and the products, in eV", "methods_and_checks": ["Plane-wave PAW DFT. rev-vdW-DF2 made the structures and vibrations, from starts that learned potentials proposed, and r²SCAN+rVV10, optB88-vdW and RPBE are single points on those structures. optB88-vdW is close kin to rev-vdW-DF2, so their agreement shows little, and RPBE has no dispersion, so it binds large fragments too weakly. A star marks what is adsorbed. Each fragment is alone in its cell on a clean face, where a film that grows is crowded and rough. Energies are electronic, with no zero-point energy unless they say so. Against 15 barriers of small molecules on Ru, Rh, Ir and NiAl, derived from measurements (three are those of functionals that match molecular beams, one of them RPBE), the mean absolute error was 0.41 eV (46% of the mean size) in rev-vdW-DF2, 0.50 (55%) in r²SCAN+rVV10, 0.35 (39%) in optB88-vdW and 0.16 (18%) in RPBE. On average rev-vdW-DF2 put the 7 from the gas 0.56 eV (77%) too low, the 5 splittings on the surface 0.29 eV (31%) too low and the 3 recombinations 0.28 eV (22%) too high. In rev-vdW-DF2, 29 differences between them of over 0.2 eV (0.87 on average) were 58% off, and 86% had the right sign. So rev-vdW-DF2 missed our pass mark (0.2 eV and 25%, with differences under 50% off and 85% right in sign). RPBE met it. Trends between faces are barely tested. No measured case had a halogen, a precursor or a large ligand, or was on Mo or a silicide. In all 26 whole reactions that were checked against tabulated enthalpies (of metal halides, carbonyls and RuO₄), all four methods put the way from the gaseous precursor to the film too far uphill, by a mean 1.6 to 1.9 eV a molecule (47% to 57% of the mean size). Their spread doesn't show this error, and how it's shared among the steps is unknown."], "members": [{"member": "Ir(111)", "rev-vdW-DF2": 0.66, "r²SCAN+rVV10": 0.75, "optB88-vdW": 0.67, "RPBE": 0.49}, {"member": "Ir(211)", "rev-vdW-DF2": 0.33, "r²SCAN+rVV10": 0.32, "optB88-vdW": 0.43, "RPBE": 0.32}], "agreement": {"margin": 0.05, "all methods but RPBE": {"on_each_member's_sign": {"agree": 2, "disagree": 0}, "on_each_pair's_order": {"agree": 1, "disagree": 0}}, "all methods": {"on_each_member's_sign": {"agree": 2, "disagree": 0}, "on_each_pair's_order": {"agree": 1, "disagree": 0}}, "r²SCAN+rVV10 against rev-vdW-DF2": {"on_each_member's_sign": {"agree": 2, "disagree": 0}, "on_each_pair's_order": {"agree": 1, "disagree": 0}, "mean_difference": 0.04, "mean_absolute_difference_as_percent_of_the_mean_size": 10.1, "mean_absolute_difference_in_changes_between_members_as_percent_of_their_mean_size": 30.3}, "optB88-vdW against rev-vdW-DF2": {"on_each_member's_sign": {"agree": 2, "disagree": 0}, "on_each_pair's_order": {"agree": 1, "disagree": 0}, "mean_difference": 0.055, "mean_absolute_difference_as_percent_of_the_mean_size": 11.1, "mean_absolute_difference_in_changes_between_members_as_percent_of_their_mean_size": 27.3}, "RPBE against rev-vdW-DF2": {"on_each_member's_sign": {"agree": 2, "disagree": 0}, "on_each_pair's_order": {"agree": 1, "disagree": 0}, "mean_difference": -0.09, "mean_absolute_difference_as_percent_of_the_mean_size": 18.2, "mean_absolute_difference_in_changes_between_members_as_percent_of_their_mean_size": 48.5}}}]}